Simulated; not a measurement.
{"material": "MoSi₂ on AlN(0001)", "family": "contacts to nitride semiconductors", "design": {"semiconductor": "AlN", "face": "(0001)", "contact": "MoSi2"}, "name": "MoSi₂ on AlN(0001)", "semiconductor": "AlN", "semiconductor_face": "(0001)", "contact": "MoSi2", "contact_structure": "MoSi₂ type", "contact_space_group": "I4/mmm", "spin": "none, so any magnetic order is left out", "terminating_element": null, "segregated_element": null, "method": "Periodic cells of alternating semiconductor and contact, each with two interfaces and its own orientation of the contact, which takes the strain. The learned potential PET-MAD chose each cell's endings and arrangement. Our DFT code then relaxed all but the semiconductor's middle in r²SCAN (PAW, 480 eV). A barrier joins r²SCAN's Fermi level to the bulk's HSE06 band edges through the electrostatic potential in that middle, with spin–orbit coupling in the valence edge. It is the named face's, and the interface energy is the mean of that face's and the opposite one's. The interface energy is against the bulk semiconductor and the strained contact, whose strain energy is the learned potential's, at the chemical potentials given, which are in the middle of any range that is left free, and against the pure element for any added atoms. That with no reservoir has each cell at the potentials that favour it least, of those that the two crystals allow. A relaxation has settled once its forces are under 0.12 eV/Å and the next step promises under 0.03 eV, or once they are under 0.35 eV/Å and two steps have gained under 0.03 eV.", "check_against_measurements": {"summary": "This method failed its comparison with measurements on such contacts. Against published electron barriers of 13 contacts on GaN and AlN, it was 1.16 eV off (root mean square), though studies of n-type and p-type layers differ by more than that among themselves. Within one study, the difference between two contacts was 1.00 eV off, which is worse than the 0.42 eV of predicting none. AlGaN₂, BN, most compounds and interface energies are unchecked. That comparison came before the search was made to favour stoichiometric faces, and a rerun of most of its cases was still worse than predicting none. The calculated gaps of GaN and AlN are 3.15 and 5.61 eV, against a measured 3.43 (Liu et al., MRS Proceedings) and 6.02 (Physical Review B 82, 075208, 2010). So these values are this method's, and aren't known to be a real contact's.", "properties": {}}, "notes": ["on this polar face the barrier is rough, as the potential's slope in the semiconductor's middle is followed in a straight line to the face", "every interface is clean and at 0 K; the search lets the outer 3 to 4 Å of each crystal mix, which for a reactive metal can take up most or all of the contact, as that may be only 11 Å thick", "the search is short and can miss the lowest arrangement, and the barriers have no image lowering or band bending", "the k-mesh is shifted to leave out the zone's centre, so states at a band's very edge aren't sampled; a negative barrier means that the Fermi level lies in the band, and its size is rough", "VASP supplied the band edges' small steps from the k-mesh to the true extrema, and the spin–orbit shift", "in choosing the cells, any more or less N than a stoichiometric face has was priced at whichever end of the semiconductor's range of chemical potentials favours it least", "the search could add or remove outer atoms, so the element that meets the contact needn't be the one that usually ends this face"], "electron_barrier_eV": 2.78, "hole_barrier_eV": 2.83, "hse06_band_gap_eV": 5.61, "interface_energy_J_per_m2": 2.8, "interface_energy_with_no_reservoir_J_per_m2": 2.88, "values_are": "means over the cells", "cells_without_a_result": 0, "barrier_standard_error_eV": 0.19, "barrier_standard_error_is": "from the 0.27 eV by which such a contact's cells usually scatter", "chemical_potentials_against_the_elements_eV": {"Al": -1.63, "N": -1.63, "Mo": -0.71, "Si": -0.35}, "cells": [{"contact_face": "(110)", "contact_strains_percent": [3.2, 2.9], "area_angstrom2": 75.2, "formula": "Al81Mo23N81Si47", "electron_barrier_eV": 2.86, "hole_barrier_eV": 2.74, "interface_energy_J_per_m2": 2.78, "rough_electron_barrier_at_the_opposite_face_eV": 2.7, "k_mesh": [4, 4, 1], "largest_force_eV_per_angstrom": 0.032, "relaxation_settled": true, "thickest_mixed_layer_angstrom": 0.0, "contact_atoms": 70, "contact_atoms_over_3.6_angstrom_from_the_semiconductors": 48, "structure_from_the_learned_potential": {"lattice_angstrom": [[9.318, 0.0, 0.0], [-4.659, 8.069, 0.0], [1.173, 0.684, 36.26]], "species": ["Si", "Mo", "Si", "Si", "Si", "Mo", "Si", "Si", "Si", "Mo", "Mo", "Si", "Si", "Mo", "Mo", "Mo", "Si", "Si", "Si", "Si", "Si", "Si", "N", "N", "N", "N", "N", "N", "N", "N", "N", "Al", "Al", "Al", "Al", "Al", "Al", "Al", "Al", "Al", "N", "N", "N", "N", "N", "N", "N", "N", "N", "Al", "Al", "Al", "Al", "Al", "Al", "Al", "Al", "Al", "N", "N", "N", "N", "N", "N", "N", "N", "N", "Al", "Al", "Al", "Al", "Al", "Al", "Al", "Al", "Al", "N", "N", "N", "N", "N", "N", "N", "N", "N", "Al", "Al", "Al", "Al", "Al", "Al", "Al", "Al", "Al", "N", "N", "N", "N", "N", "N", "N", "N", "N", "Al", "Al", "Al", "Al", "Al", "Al", "Al", "Al", "Al", "N", "N", "N", "N", "N", "N", "N", "N", "N", "Al", "Al", "Al", "Al", "Al", "Al", "Al", "Al", "Al", "N", "N", "N", "N", "N", "N", "N", "N", "N", "Al", "Al", "Al", "Al", "Al", "Al", "Al", "Al", "Al", "N", "N", "N", "N", "N", "N", "N", "N", "N", "Al", "Al", "Al", "Al", "Al", "Al", "Al", "Al", "Al", "N", "N", "N", "N", "N", "N", "N", "N", "N", "Al", "Al", "Al", "Al", "Al", "Al", "Al", "Al", "Al", "Si", "Si", "Si", "Si", "Si", "Si", "Si", "Si", "Mo", "Mo", "Mo", "Mo", "Mo", "Mo", "Mo", "Mo", "Si", "Si", "Si", "Si", "Si", "Si", "Si", "Si", "Si", "Si", "Si", "Si", "Mo", "Mo", "Mo", "Mo", "Si", "Si", "Si", "Si", "Si", "Si", "Si", "Si", "Mo", "Mo", "Mo", "Mo", "Si", "Si", "Si", "Si"], "cartesian_positions_angstrom": [[2.789, 5.191, -14.617], [0.444, 3.839, -14.642], [0.414, 6.54, -14.525], [2.767, 2.462, -14.526], [-1.893, 5.134, -14.487], [-1.856, 7.89, -14.56], [0.401, 1.165, -14.486], [5.125, 1.161, -14.497], [5.118, 6.54, -14.468], [2.727, 7.856, -14.528], [5.065, 3.806, -14.524], [7.342, 2.44, -14.229], [1.63, 4.522, -12.606], [3.79, 5.774, -12.43], [-0.587, 5.691, -12.408], [1.533, 2.021, -12.408], [3.964, 3.144, -12.2], [1.602, 7.239, -12.199], [-0.874, 3.072, -12.124], [-1.813, 7.913, -11.944], [-3.078, 5.551, -11.911], [-4.49, 8.002, -11.91], [4.613, 2.72, -10.446], [1.56, 8.011, -10.444], [-1.515, 2.707, -10.388], [3.152, 5.404, -10.238], [-0.04, 5.393, -10.226], [1.548, 2.643, -10.225], [3.11, -0.002, -10.163], [6.218, 5.365, -10.123], [9.312, 0.007, -10.122], [6.207, 1.787, -9.891], [1.555, 4.482, -9.727], [3.101, 1.815, -9.664], [0.02, 7.153, -9.663], [4.638, 4.474, -9.644], [3.092, 7.155, -9.643], [0.007, 1.815, -9.627], [-1.528, 4.472, -9.627], [-3.107, 7.168, -9.533], [6.207, 1.788, -7.928], [1.556, 4.483, -7.808], [3.122, 1.795, -7.779], [0.011, 7.183, -7.778], [4.66, 4.465, -7.764], [3.092, 7.181, -7.764], [-1.553, 4.466, -7.752], [-0.014, 1.8, -7.751], [-3.105, 7.171, -7.693], [4.674, 2.676, -7.186], [6.209, 0.018, -7.186], [7.743, 2.676, -7.18], [1.557, 2.699, -7.178], [0.011, 5.376, -7.178], [3.098, 5.374, -7.176], [3.122, 0.008, -7.147], [9.302, 0.008, -7.142], [6.211, 5.36, -7.142], [-0.005, 0.0, -5.263], [-1.566, 2.681, -5.288], [-3.107, 5.374, -5.263], [3.112, 0.002, -5.266], [1.555, 2.69, -5.283], [0.002, 5.379, -5.283], [6.21, 0.011, -5.292], [4.668, 2.681, -5.292], [3.105, 5.378, -5.281], [3.101, 7.172, -4.676], [6.211, 1.792, -4.664], [4.657, 4.478, -4.676], [-3.106, 7.172, -4.673], [-0.002, 1.795, -4.676], [-1.552, 4.479, -4.676], [0.004, 7.172, -4.675], [3.108, 1.795, -4.675], [1.553, 4.482, -4.675], [3.106, 7.173, -2.781], [6.212, 1.793, -2.781], [4.659, 4.483, -2.781], [-3.106, 7.173, -2.781], [0.0, 1.793, -2.781], [-1.553, 4.483, -2.781], [0.0, 7.173, -2.781], [3.106, 1.793, -2.781], [1.553, 4.483, -2.781], [0.0, 0.0, -2.193], [-1.553, 2.69, -2.193], [-3.106, 5.38, -2.193], [3.106, 0.0, -2.193], [1.553, 2.69, -2.193], [0.0, 5.38, -2.193], [6.212, 0.0, -2.193], [4.659, 2.69, -2.193], [3.106, 5.38, -2.193], [0.0, 0.0, -0.294], [-1.553, 2.69, -0.294], [-3.106, 5.38, -0.294], [3.106, 0.0, -0.294], [1.553, 2.69, -0.294], [0.0, 5.38, -0.294], [6.212, 0.0, -0.294], [4.659, 2.69, -0.294], [3.106, 5.38, -0.294], [3.106, 7.173, 0.294], [6.212, 1.793, 0.294], [4.659, 4.483, 0.294], [-3.106, 7.173, 0.294], [0.0, 1.793, 0.294], [-1.553, 4.483, 0.294], [0.0, 7.173, 0.294], [3.106, 1.793, 0.294], [1.553, 4.483, 0.294], [3.106, 7.173, 2.193], [6.212, 1.793, 2.193], [4.659, 4.483, 2.193], [-3.106, 7.173, 2.193], [0.0, 1.793, 2.193], [-1.553, 4.483, 2.193], [0.0, 7.173, 2.193], [3.106, 1.793, 2.193], [1.553, 4.483, 2.193], [0.0, 0.0, 2.781], [-1.553, 2.69, 2.781], [-3.106, 5.38, 2.781], [3.106, 0.0, 2.781], [1.553, 2.69, 2.781], [0.0, 5.38, 2.781], [6.212, 0.0, 2.781], [4.659, 2.69, 2.781], [3.106, 5.38, 2.781], [0.001, -0.001, 4.688], [-1.554, 2.689, 4.688], [-3.107, 5.382, 4.688], [3.105, 0.0, 4.689], [1.554, 2.692, 4.687], [0.002, 5.38, 4.687], [6.211, 0.0, 4.688], [4.658, 2.69, 4.688], [3.104, 5.379, 4.688], [3.105, 7.172, 5.262], [6.209, 1.792, 5.265], [4.657, 4.484, 5.262], [-3.105, 7.174, 5.266], [0.002, 1.794, 5.258], [-1.551, 4.486, 5.258], [-0.001, 7.172, 5.266], [3.105, 1.794, 5.266], [1.553, 4.484, 5.272], [-1.55, 4.488, 7.166], [0.004, 1.795, 7.165], [4.657, 4.486, 7.174], [3.106, 7.172, 7.174], [-0.001, 7.173, 7.178], [3.104, 1.794, 7.178], [-3.104, 7.175, 7.188], [6.208, 1.792, 7.182], [1.554, 4.485, 7.192], [-1.547, 2.695, 7.719], [6.214, 5.374, 7.729], [9.312, 0.007, 7.728], [3.113, 0.005, 7.75], [4.651, 2.696, 7.744], [1.552, 8.062, 7.744], [1.552, 2.688, 7.755], [-0.004, 5.383, 7.756], [3.11, 5.384, 7.756], [-1.547, 2.695, 9.628], [-3.102, 5.377, 9.663], [-0.002, 0.007, 9.662], [1.556, 8.061, 9.673], [4.652, 2.7, 9.674], [-1.554, 8.07, 9.69], [1.544, 2.675, 9.679], [-0.02, 5.383, 9.681], [3.122, 5.392, 9.687], [-3.115, 7.17, 10.208], [6.221, 1.801, 10.21], [-1.562, 4.464, 10.276], [-0.022, 1.798, 10.275], [1.551, 4.485, 10.288], [3.114, 7.184, 10.292], [4.67, 4.489, 10.294], [3.109, 1.797, 10.309], [0.004, 7.178, 10.312], [-0.714, 3.178, 12.783], [1.568, 7.174, 12.793], [3.89, 3.153, 12.795], [3.943, 5.866, 12.805], [6.277, 1.833, 12.806], [-0.679, 5.877, 12.82], [1.642, 1.856, 12.82], [-3.054, 7.204, 12.854], [8.604, 0.473, 12.836], [6.265, 4.525, 12.838], [3.942, 0.481, 12.884], [1.609, 4.515, 12.968], [7.425, 2.496, 15.001], [5.109, 6.538, 15.013], [0.444, 6.539, 15.048], [2.777, 2.497, 15.048], [2.795, 7.905, 15.002], [5.137, 3.85, 15.002], [5.075, 1.138, 15.017], [0.417, 1.132, 15.011], [-1.918, 5.178, 15.012], [-1.849, 7.899, 15.029], [0.452, 3.848, 15.05], [2.765, 5.185, 15.06], [6.296, 1.845, 17.281], [3.969, 5.88, 17.277], [1.627, 1.838, 17.274], [-0.703, 5.873, 17.274], [3.939, 0.484, 17.27], [1.603, 4.515, 17.27], [8.596, 0.481, 17.264], [6.265, 4.52, 17.264], [-0.75, 3.156, 17.276], [-3.064, 7.2, 17.271], [3.922, 3.162, 17.278], [1.591, 7.199, 17.279], [5.139, 3.86, 19.533], [2.804, 7.904, 19.532], [0.422, 3.832, 19.519], [-1.856, 7.897, 19.535], [2.765, 2.489, 19.488], [0.429, 6.535, 19.488], [7.428, 2.5, 19.504], [5.118, 6.545, 19.5], [-1.902, 5.174, 19.534], [0.422, 1.15, 19.533], [2.734, 5.168, 19.483], [5.087, 1.146, 19.527]]}, "structure_relaxed_in_r2scan": {"lattice_angstrom": [[9.318, 0.0, 0.0], [-4.659, 8.069, 0.0], [1.357, 0.783, 36.22]], "species": ["Si", "Mo", "Si", "Si", "Si", "Mo", "Si", "Si", "Si", "Mo", "Mo", "Si", "Si", "Mo", "Mo", "Mo", "Si", "Si", "Si", "Si", "Si", "Si", "N", "N", "N", "N", "N", "N", "N", "N", "N", "Al", "Al", "Al", "Al", "Al", "Al", "Al", "Al", "Al", "N", "N", "N", "N", "N", "N", "N", "N", "N", "Al", "Al", "Al", "Al", "Al", "Al", "Al", "Al", "Al", "N", "N", "N", "N", "N", "N", "N", "N", "N", "Al", "Al", "Al", "Al", "Al", "Al", "Al", "Al", "Al", "N", "N", "N", "N", "N", "N", "N", "N", "N", "Al", "Al", "Al", "Al", "Al", "Al", "Al", "Al", "Al", "N", "N", "N", "N", "N", "N", "N", "N", "N", "Al", "Al", "Al", "Al", "Al", "Al", "Al", "Al", "Al", "N", "N", "N", "N", "N", "N", "N", "N", "N", "Al", "Al", "Al", "Al", "Al", "Al", "Al", "Al", "Al", "N", "N", "N", "N", "N", "N", "N", "N", "N", "Al", "Al", "Al", "Al", "Al", "Al", "Al", "Al", "Al", "N", "N", "N", "N", "N", "N", "N", "N", "N", "Al", "Al", "Al", "Al", "Al", "Al", "Al", "Al", "Al", "N", "N", "N", "N", "N", "N", "N", "N", "N", "Al", "Al", "Al", "Al", "Al", "Al", "Al", "Al", "Al", "Si", "Si", "Si", "Si", "Si", "Si", "Si", "Si", "Mo", "Mo", "Mo", "Mo", "Mo", "Mo", "Mo", "Mo", "Si", "Si", "Si", "Si", "Si", "Si", "Si", "Si", "Si", "Si", "Si", "Si", "Mo", "Mo", "Mo", "Mo", "Si", "Si", "Si", "Si", "Si", "Si", "Si", "Si", "Mo", "Mo", "Mo", "Mo", "Si", "Si", "Si", "Si"], "cartesian_positions_angstrom": [[2.781, 5.194, -14.631], [0.401, 3.825, -14.624], [0.374, 6.543, -14.496], [2.748, 2.429, -14.5], [-1.882, 5.123, -14.45], [-1.886, 7.876, -14.562], [0.389, 1.175, -14.447], [5.104, 1.155, -14.449], [5.088, 6.542, -14.465], [2.7, 7.85, -14.519], [5.037, 3.796, -14.504], [7.352, 2.456, -14.21], [1.701, 4.533, -12.658], [3.811, 5.785, -12.442], [-0.571, 5.683, -12.337], [1.522, 2.031, -12.345], [3.963, 3.081, -12.176], [1.559, 7.294, -12.186], [-0.948, 3.037, -12.067], [-1.721, 7.975, -11.979], [-3.06, 5.534, -11.94], [-4.507, 8.023, -11.927], [4.611, 2.73, -10.417], [1.567, 8.016, -10.418], [-1.529, 2.704, -10.327], [3.144, 5.401, -10.188], [-0.03, 5.389, -10.168], [1.542, 2.656, -10.158], [3.103, -0.004, -10.164], [6.222, 5.376, -10.121], [9.32, 0.01, -10.113], [6.198, 1.788, -9.868], [1.562, 4.485, -9.697], [3.096, 1.816, -9.669], [0.021, 7.156, -9.672], [4.64, 4.487, -9.65], [3.099, 7.154, -9.652], [0.004, 1.814, -9.617], [-1.531, 4.477, -9.621], [-3.106, 7.172, -9.533], [6.204, 1.79, -7.893], [1.558, 4.486, -7.768], [3.123, 1.794, -7.763], [0.011, 7.186, -7.766], [4.665, 4.467, -7.749], [3.095, 7.186, -7.749], [-1.554, 4.469, -7.731], [-0.015, 1.798, -7.727], [-3.102, 7.174, -7.683], [4.673, 2.678, -7.184], [6.21, 0.019, -7.185], [7.742, 2.678, -7.178], [1.557, 2.698, -7.184], [0.011, 5.38, -7.183], [3.102, 5.378, -7.182], [3.126, 0.01, -7.151], [9.302, 0.008, -7.145], [6.212, 5.362, -7.144], [-0.003, 0.001, -5.255], [-1.566, 2.683, -5.276], [-3.106, 5.376, -5.255], [3.111, 0.003, -5.26], [1.556, 2.69, -5.275], [0.001, 5.382, -5.275], [6.211, 0.012, -5.281], [4.668, 2.684, -5.281], [3.108, 5.381, -5.274], [3.103, 7.173, -4.682], [6.21, 1.792, -4.67], [4.657, 4.48, -4.682], [-3.105, 7.173, -4.679], [-0.001, 1.796, -4.684], [-1.55, 4.481, -4.683], [0.004, 7.173, -4.681], [3.108, 1.796, -4.681], [1.554, 4.484, -4.686], [3.106, 7.173, -2.781], [6.212, 1.793, -2.781], [4.659, 4.483, -2.781], [-3.106, 7.173, -2.781], [0.0, 1.793, -2.781], [-1.553, 4.483, -2.781], [0.0, 7.173, -2.781], [3.106, 1.793, -2.781], [1.553, 4.483, -2.781], [0.0, 0.0, -2.193], [-1.553, 2.69, -2.193], [-3.106, 5.38, -2.193], [3.106, 0.0, -2.193], [1.553, 2.69, -2.193], [0.0, 5.38, -2.193], [6.212, 0.0, -2.193], [4.659, 2.69, -2.193], [3.106, 5.38, -2.193], [0.0, 0.0, -0.294], [-1.553, 2.69, -0.294], [-3.106, 5.38, -0.294], [3.106, 0.0, -0.294], [1.553, 2.69, -0.294], [0.0, 5.38, -0.294], [6.212, 0.0, -0.294], [4.659, 2.69, -0.294], [3.106, 5.38, -0.294], [3.106, 7.173, 0.294], [6.212, 1.793, 0.294], [4.659, 4.483, 0.294], [-3.106, 7.173, 0.294], [0.0, 1.793, 0.294], [-1.553, 4.483, 0.294], [0.0, 7.173, 0.294], [3.106, 1.793, 0.294], [1.553, 4.483, 0.294], [3.106, 7.173, 2.193], [6.212, 1.793, 2.193], [4.659, 4.483, 2.193], [-3.106, 7.173, 2.193], [0.0, 1.793, 2.193], [-1.553, 4.483, 2.193], [0.0, 7.173, 2.193], [3.106, 1.793, 2.193], [1.553, 4.483, 2.193], [0.0, 0.0, 2.781], [-1.553, 2.69, 2.781], [-3.106, 5.38, 2.781], [3.106, 0.0, 2.781], [1.553, 2.69, 2.781], [0.0, 5.38, 2.781], [6.212, 0.0, 2.781], [4.659, 2.69, 2.781], [3.106, 5.38, 2.781], [-0.007, -0.007, 4.68], [-1.559, 2.685, 4.682], [-3.115, 5.376, 4.68], [3.096, -0.007, 4.682], [1.547, 2.688, 4.68], [-0.003, 5.374, 4.679], [6.203, -0.01, 4.678], [4.647, 2.685, 4.678], [3.097, 5.374, 4.683], [3.098, 7.165, 5.272], [6.198, 1.784, 5.256], [4.649, 4.478, 5.27], [-3.117, 7.167, 5.277], [-0.001, 1.786, 5.265], [-1.558, 4.484, 5.264], [-0.012, 7.164, 5.274], [3.094, 1.786, 5.273], [1.545, 4.477, 5.285], [-1.564, 4.485, 7.158], [-0.003, 1.777, 7.16], [4.646, 4.473, 7.17], [3.093, 7.163, 7.175], [-0.021, 7.159, 7.173], [3.086, 1.778, 7.172], [-3.129, 7.16, 7.189], [6.189, 1.777, 7.146], [1.542, 4.474, 7.194], [-1.568, 2.679, 7.7], [6.199, 5.36, 7.758], [9.294, -0.004, 7.766], [3.089, -0.012, 7.772], [4.639, 2.675, 7.746], [1.531, 8.056, 7.748], [1.541, 2.675, 7.79], [-0.017, 5.372, 7.792], [3.098, 5.371, 7.783], [-1.577, 2.674, 9.555], [-3.122, 5.357, 9.688], [-0.03, -0.007, 9.709], [1.525, 8.055, 9.64], [4.637, 2.669, 9.637], [-1.596, 8.042, 9.682], [1.537, 2.659, 9.694], [-0.03, 5.374, 9.697], [3.122, 5.383, 9.689], [-3.144, 7.144, 10.255], [6.211, 1.791, 10.216], [-1.567, 4.409, 10.264], [-0.068, 1.822, 10.266], [1.55, 4.473, 10.348], [3.057, 7.176, 10.286], [4.652, 4.436, 10.285], [3.113, 1.769, 10.328], [-0.018, 7.184, 10.327], [-0.525, 3.292, 12.631], [1.716, 7.246, 12.734], [4.021, 3.247, 12.72], [4.056, 5.922, 12.901], [6.423, 1.907, 12.671], [-0.514, 5.97, 12.827], [1.808, 1.96, 12.819], [-2.858, 7.316, 12.883], [8.807, 0.494, 12.746], [6.388, 4.695, 12.749], [4.079, 0.56, 12.882], [1.757, 4.605, 12.982], [7.588, 2.587, 14.925], [5.276, 6.633, 15.04], [0.608, 6.64, 15.043], [2.947, 2.588, 15.04], [2.956, 7.976, 14.95], [5.279, 3.949, 14.946], [5.255, 1.243, 14.96], [0.58, 1.224, 14.971], [-1.756, 5.268, 14.976], [-1.699, 7.985, 15.028], [0.582, 3.926, 14.996], [2.93, 5.277, 15.063], [6.449, 1.928, 17.232], [4.118, 5.963, 17.257], [1.772, 1.926, 17.246], [-0.551, 5.948, 17.249], [4.112, 0.58, 17.25], [1.757, 4.599, 17.25], [8.756, 0.578, 17.233], [6.431, 4.602, 17.233], [-0.589, 3.246, 17.238], [-2.888, 7.3, 17.252], [4.096, 3.256, 17.249], [1.762, 7.297, 17.249], [5.291, 3.93, 19.508], [2.944, 7.991, 19.506], [0.581, 3.916, 19.498], [-1.706, 7.978, 19.512], [2.93, 2.587, 19.454], [0.6, 6.622, 19.454], [7.588, 2.591, 19.47], [5.276, 6.628, 19.455], [-1.735, 5.268, 19.519], [0.585, 1.249, 19.517], [2.907, 5.262, 19.459], [5.259, 1.242, 19.514]]}}, {"contact_face": "(101)", "contact_strains_percent": [3.7, -4.7], "area_angstrom2": 66.8, "formula": "Al72Mo20N72Si43", "electron_barrier_eV": 2.69, "hole_barrier_eV": 2.91, "interface_energy_J_per_m2": 2.81, "rough_electron_barrier_at_the_opposite_face_eV": 1.71, "k_mesh": [4, 4, 1], "largest_force_eV_per_angstrom": 0.038, "relaxation_settled": true, "thickest_mixed_layer_angstrom": 0.0, "contact_atoms": 63, "contact_atoms_over_3.6_angstrom_from_the_semiconductors": 45, "structure_from_the_learned_potential": {"lattice_angstrom": [[6.212, 0.0, 0.0], [0.0, 10.759, 0.0], [-2.315, -4.168, 35.902]], "species": ["Si", "Si", "Si", "Si", "Si", "Mo", "Mo", "Mo", "Mo", "Mo", "Si", "Si", "Si", "Si", "Si", "Si", "Si", "Si", "N", "N", "N", "N", "N", "N", "N", "N", "Al", "Al", "Al", "Al", "Al", "Al", "Al", "Al", "N", "N", "N", "N", "N", "N", "N", "N", "Al", "Al", "Al", "Al", "Al", "Al", "Al", "Al", "N", "N", "N", "N", "N", "N", "N", "N", "Al", "Al", "Al", "Al", "Al", "Al", "Al", "Al", "N", "N", "N", "N", "N", "N", "N", "N", "Al", "Al", "Al", "Al", "Al", "Al", "Al", "Al", "N", "N", "N", "N", "N", "N", "N", "N", "Al", "Al", "Al", "Al", "Al", "Al", "Al", "Al", "N", "N", "N", "N", "N", "N", "N", "N", "Al", "Al", "Al", "Al", "Al", "Al", "Al", "Al", "N", "N", "N", "N", "N", "N", "N", "N", "Al", "Al", "Al", "Al", "Al", "Al", "Al", "Al", "N", "N", "N", "N", "N", "N", "N", "N", "Al", "Al", "Al", "Al", "Al", "Al", "Al", "Al", "N", "N", "N", "N", "N", "N", "N", "N", "Al", "Al", "Al", "Al", "Al", "Al", "Al", "Al", "Si", "Si", "Si", "Si", "Si", "Mo", "Mo", "Mo", "Mo", "Mo", "Si", "Si", "Si", "Si", "Si", "Si", "Si", "Si", "Si", "Si", "Mo", "Mo", "Mo", "Mo", "Mo", "Si", "Si", "Si", "Si", "Si", "Si", "Si", "Si", "Si", "Si", "Mo", "Mo", "Mo", "Mo", "Mo", "Si", "Si", "Si", "Si", "Si"], "cartesian_positions_angstrom": [[5.402, 8.428, -14.79], [2.9, 10.521, -14.79], [1.641, 6.29, -14.628], [0.405, 1.934, -14.571], [4.162, 4.062, -14.512], [0.662, 10.124, -13.764], [5.504, 6.112, -13.735], [1.808, 3.935, -13.723], [3.09, 8.116, -13.74], [4.268, 1.523, -13.702], [3.286, 5.589, -12.437], [2.998, 10.56, -12.306], [1.164, 7.952, -12.256], [4.993, 8.224, -12.192], [0.014, 4.723, -11.953], [6.103, 0.662, -11.946], [1.332, 2.534, -11.872], [4.912, 2.815, -11.808], [3.186, 5.431, -10.454], [3.043, 10.693, -10.41], [1.482, 8.044, -10.406], [4.716, 8.097, -10.368], [0.074, 5.294, -10.233], [6.131, 0.091, -10.23], [1.605, 2.686, -10.118], [4.62, 2.685, -10.069], [3.109, 7.209, -9.814], [1.478, 9.842, -9.75], [-0.002, 7.126, -9.702], [4.617, 9.864, -9.695], [1.673, 4.51, -9.648], [3.105, 1.709, -9.612], [4.659, 4.521, -9.616], [0.006, 1.836, -9.504], [3.103, 7.184, -7.898], [1.532, 9.855, -7.858], [4.637, 9.86, -7.823], [6.207, 7.16, -7.83], [1.597, 4.497, -7.777], [3.105, 1.755, -7.75], [4.657, 4.503, -7.759], [0.006, 1.802, -7.68], [1.55, 8.065, -7.213], [4.651, 8.062, -7.205], [0.02, 5.381, -7.164], [6.199, 10.742, -7.161], [3.084, 10.73, -7.156], [3.118, 5.416, -7.155], [4.644, 2.695, -7.131], [1.575, 2.698, -7.129], [-0.005, -0.014, -5.285], [3.097, -0.015, -5.281], [1.561, 2.696, -5.261], [6.22, 5.381, -5.286], [4.652, 2.694, -5.263], [3.111, 5.397, -5.282], [1.554, 8.066, -5.32], [4.656, 8.064, -5.315], [4.655, 9.853, -4.669], [1.546, 9.853, -4.666], [6.212, 1.791, -4.67], [4.662, 4.489, -4.664], [3.105, 1.787, -4.659], [1.56, 4.49, -4.662], [6.212, 7.174, -4.678], [3.105, 7.182, -4.668], [4.659, 9.863, -2.781], [1.553, 9.863, -2.781], [6.212, 1.793, -2.781], [4.659, 4.483, -2.781], [3.106, 1.793, -2.781], [1.553, 4.483, -2.781], [6.212, 7.173, -2.781], [3.106, 7.173, -2.781], [0.0, 0.0, -2.193], [3.106, 0.0, -2.193], [1.553, 2.69, -2.193], [6.212, 5.38, -2.193], [4.659, 2.69, -2.193], [3.106, 5.38, -2.193], [1.553, 8.069, -2.193], [4.659, 8.069, -2.193], [0.0, 0.0, -0.294], [3.106, 0.0, -0.294], [1.553, 2.69, -0.294], [6.212, 5.38, -0.294], [4.659, 2.69, -0.294], [3.106, 5.38, -0.294], [1.553, 8.069, -0.294], [4.659, 8.069, -0.294], [4.659, 9.863, 0.294], [1.553, 9.863, 0.294], [6.212, 1.793, 0.294], [4.659, 4.483, 0.294], [3.106, 1.793, 0.294], [1.553, 4.483, 0.294], [6.212, 7.173, 0.294], [3.106, 7.173, 0.294], [4.659, 9.863, 2.193], [1.553, 9.863, 2.193], [6.212, 1.793, 2.193], [4.659, 4.483, 2.193], [3.106, 1.793, 2.193], [1.553, 4.483, 2.193], [6.212, 7.173, 2.193], [3.106, 7.173, 2.193], [0.0, 0.0, 2.781], [3.106, 0.0, 2.781], [1.553, 2.69, 2.781], [6.212, 5.38, 2.781], [4.659, 2.69, 2.781], [3.106, 5.38, 2.781], [1.553, 8.069, 2.781], [4.659, 8.069, 2.781], [-0.003, -0.001, 4.688], [3.099, 0.001, 4.685], [1.555, 2.693, 4.697], [6.217, 5.381, 4.692], [4.662, 2.688, 4.684], [3.11, 5.379, 4.684], [1.551, 8.067, 4.688], [4.656, 8.07, 4.683], [4.651, 9.862, 5.257], [1.548, 9.859, 5.264], [6.211, 1.791, 5.263], [4.662, 4.482, 5.259], [3.112, 1.792, 5.261], [1.561, 4.491, 5.271], [6.206, 7.177, 5.268], [3.106, 7.17, 5.263], [4.637, 9.869, 7.162], [4.67, 4.476, 7.164], [3.108, 7.168, 7.17], [3.122, 1.795, 7.176], [1.542, 9.855, 7.179], [6.196, 7.183, 7.184], [0.003, 1.786, 7.183], [1.573, 4.497, 7.196], [1.564, 2.688, 7.708], [6.207, 5.384, 7.733], [6.19, 10.74, 7.733], [1.558, 8.055, 7.743], [3.09, 10.76, 7.743], [4.67, 2.699, 7.749], [4.635, 8.088, 7.755], [3.147, 5.391, 7.771], [1.572, 2.685, 9.631], [0.006, 5.386, 9.647], [1.553, 8.028, 9.661], [6.156, 10.721, 9.666], [3.04, 0.022, 9.672], [4.614, 8.126, 9.675], [4.7, 2.688, 9.702], [3.188, 5.378, 9.706], [1.589, 4.498, 10.118], [6.176, 7.203, 10.185], [0.051, 1.769, 10.191], [3.107, 1.799, 10.23], [1.506, 9.809, 10.252], [4.56, 9.893, 10.364], [3.116, 7.168, 10.387], [4.726, 4.493, 10.424], [2.766, 8.998, 12.474], [0.203, 0.435, 12.476], [5.17, 6.816, 12.488], [3.926, 2.656, 12.558], [1.409, 4.795, 12.568], [0.413, 8.81, 13.336], [4.136, 0.187, 13.352], [1.608, 2.351, 13.354], [2.873, 6.68, 13.419], [5.322, 4.493, 13.433], [1.825, 10.655, 14.298], [4.321, 8.506, 14.327], [0.558, 6.373, 14.344], [5.535, 2.048, 14.336], [3.021, 4.226, 14.347], [5.725, 10.343, 15.264], [1.987, 8.215, 15.281], [3.224, 1.733, 15.268], [4.458, 6.062, 15.305], [0.735, 3.891, 15.296], [0.921, 1.437, 16.294], [3.404, 10.052, 16.307], [2.151, 5.751, 16.323], [4.638, 3.589, 16.307], [5.887, 7.908, 16.315], [2.334, 3.289, 17.278], [4.82, 1.136, 17.291], [3.566, 7.624, 17.303], [6.054, 5.46, 17.284], [1.088, 9.76, 17.31], [3.76, 5.136, 18.256], [0.033, 2.957, 18.258], [4.992, 9.44, 18.303], [1.273, 7.294, 18.292], [2.513, 0.808, 18.285], [0.198, 0.529, 19.249], [2.682, 9.131, 19.29], [1.454, 4.821, 19.225], [3.928, 2.674, 19.23], [5.172, 6.985, 19.25], [1.603, 2.368, 20.26], [4.078, 0.266, 20.31], [2.902, 6.68, 20.29], [5.382, 4.489, 20.198], [0.344, 8.89, 20.336]]}, "structure_relaxed_in_r2scan": {"lattice_angstrom": [[6.212, 0.0, 0.0], [0.0, 10.759, 0.0], [-2.306, -4.162, 35.875]], "species": ["Si", "Si", "Si", "Si", "Si", "Mo", "Mo", "Mo", "Mo", "Mo", "Si", "Si", "Si", "Si", "Si", "Si", "Si", "Si", "N", "N", "N", "N", "N", "N", "N", "N", "Al", "Al", "Al", "Al", "Al", "Al", "Al", "Al", "N", "N", "N", "N", "N", "N", "N", "N", "Al", "Al", "Al", "Al", "Al", "Al", "Al", "Al", "N", "N", "N", "N", "N", "N", "N", "N", "Al", "Al", "Al", "Al", "Al", "Al", "Al", "Al", "N", "N", "N", "N", "N", "N", "N", "N", "Al", "Al", "Al", "Al", "Al", "Al", "Al", "Al", "N", "N", "N", "N", "N", "N", "N", "N", "Al", "Al", "Al", "Al", "Al", "Al", "Al", "Al", "N", "N", "N", "N", "N", "N", "N", "N", "Al", "Al", "Al", "Al", "Al", "Al", "Al", "Al", "N", "N", "N", "N", "N", "N", "N", "N", "Al", "Al", "Al", "Al", "Al", "Al", "Al", "Al", "N", "N", "N", "N", "N", "N", "N", "N", "Al", "Al", "Al", "Al", "Al", "Al", "Al", "Al", "N", "N", "N", "N", "N", "N", "N", "N", "Al", "Al", "Al", "Al", "Al", "Al", "Al", "Al", "Si", "Si", "Si", "Si", "Si", "Mo", "Mo", "Mo", "Mo", "Mo", "Si", "Si", "Si", "Si", "Si", "Si", "Si", "Si", "Si", "Si", "Mo", "Mo", "Mo", "Mo", "Mo", "Si", "Si", "Si", "Si", "Si", "Si", "Si", "Si", "Si", "Si", "Mo", "Mo", "Mo", "Mo", "Mo", "Si", "Si", "Si", "Si", "Si"], "cartesian_positions_angstrom": [[5.396, 8.427, -14.748], [2.873, 10.535, -14.746], [1.643, 6.3, -14.583], [0.376, 1.946, -14.5], [4.176, 4.051, -14.461], [0.637, 10.13, -13.692], [5.524, 6.114, -13.705], [1.807, 3.952, -13.683], [3.089, 8.126, -13.686], [4.25, 1.518, -13.643], [3.277, 5.65, -12.453], [2.967, 10.531, -12.298], [1.146, 7.92, -12.255], [5.021, 8.324, -12.212], [0.024, 4.735, -11.93], [6.06, 0.648, -11.91], [1.347, 2.506, -11.882], [4.956, 2.813, -11.807], [3.194, 5.433, -10.383], [3.036, 10.688, -10.345], [1.471, 8.051, -10.373], [4.722, 8.111, -10.343], [0.083, 5.293, -10.188], [6.116, 0.098, -10.172], [1.613, 2.669, -10.099], [4.639, 2.685, -10.037], [3.11, 7.218, -9.836], [1.467, 9.842, -9.749], [-0.007, 7.127, -9.71], [4.605, 9.862, -9.677], [1.693, 4.504, -9.658], [3.119, 1.703, -9.62], [4.664, 4.52, -9.623], [0.017, 1.84, -9.497], [3.101, 7.192, -7.868], [1.523, 9.855, -7.82], [4.635, 9.859, -7.781], [6.204, 7.158, -7.805], [1.602, 4.491, -7.755], [3.109, 1.754, -7.727], [4.66, 4.501, -7.734], [0.011, 1.806, -7.653], [1.548, 8.064, -7.219], [4.65, 8.06, -7.208], [0.024, 5.377, -7.177], [6.196, 10.745, -7.164], [3.078, 10.729, -7.16], [3.122, 5.421, -7.169], [4.646, 2.697, -7.142], [1.583, 2.699, -7.136], [-0.006, -0.01, -5.269], [3.096, -0.013, -5.268], [1.563, 2.698, -5.25], [6.222, 5.38, -5.278], [4.652, 2.696, -5.253], [3.112, 5.398, -5.273], [1.553, 8.067, -5.304], [4.657, 8.065, -5.298], [4.654, 9.854, -4.679], [1.545, 9.853, -4.676], [6.212, 1.794, -4.682], [4.662, 4.491, -4.678], [3.106, 1.787, -4.67], [1.562, 4.491, -4.674], [6.213, 7.172, -4.689], [3.105, 7.181, -4.679], [4.659, 9.863, -2.781], [1.553, 9.863, -2.781], [6.212, 1.793, -2.781], [4.659, 4.483, -2.781], [3.106, 1.793, -2.781], [1.553, 4.483, -2.781], [6.212, 7.173, -2.781], [3.106, 7.173, -2.781], [0.0, 0.0, -2.193], [3.106, 0.0, -2.193], [1.553, 2.69, -2.193], [6.212, 5.38, -2.193], [4.659, 2.69, -2.193], [3.106, 5.38, -2.193], [1.553, 8.069, -2.193], [4.659, 8.069, -2.193], [0.0, 0.0, -0.294], [3.106, 0.0, -0.294], [1.553, 2.69, -0.294], [6.212, 5.38, -0.294], [4.659, 2.69, -0.294], [3.106, 5.38, -0.294], [1.553, 8.069, -0.294], [4.659, 8.069, -0.294], [4.659, 9.863, 0.294], [1.553, 9.863, 0.294], [6.212, 1.793, 0.294], [4.659, 4.483, 0.294], [3.106, 1.793, 0.294], [1.553, 4.483, 0.294], [6.212, 7.173, 0.294], [3.106, 7.173, 0.294], [4.659, 9.863, 2.193], [1.553, 9.863, 2.193], [6.212, 1.793, 2.193], [4.659, 4.483, 2.193], [3.106, 1.793, 2.193], [1.553, 4.483, 2.193], [6.212, 7.173, 2.193], [3.106, 7.173, 2.193], [0.0, 0.0, 2.781], [3.106, 0.0, 2.781], [1.553, 2.69, 2.781], [6.212, 5.38, 2.781], [4.659, 2.69, 2.781], [3.106, 5.38, 2.781], [1.553, 8.069, 2.781], [4.659, 8.069, 2.781], [-0.003, -0.0, 4.678], [3.099, 0.003, 4.676], [1.554, 2.694, 4.684], [6.216, 5.383, 4.68], [4.661, 2.689, 4.674], [3.11, 5.381, 4.675], [1.551, 8.07, 4.679], [4.655, 8.073, 4.675], [4.65, 9.865, 5.27], [1.549, 9.861, 5.276], [6.212, 1.792, 5.272], [4.662, 4.481, 5.267], [3.11, 1.794, 5.273], [1.56, 4.491, 5.278], [6.206, 7.178, 5.276], [3.106, 7.173, 5.274], [4.635, 9.873, 7.163], [4.671, 4.473, 7.156], [3.106, 7.171, 7.168], [3.115, 1.798, 7.172], [1.542, 9.856, 7.176], [6.194, 7.184, 7.175], [0.004, 1.787, 7.171], [1.569, 4.498, 7.182], [1.558, 2.693, 7.74], [6.206, 5.386, 7.754], [6.191, 10.746, 7.76], [1.552, 8.057, 7.765], [3.087, 10.766, 7.773], [4.671, 2.694, 7.773], [4.637, 8.092, 7.778], [3.146, 5.386, 7.78], [1.563, 2.707, 9.635], [0.003, 5.392, 9.641], [1.546, 8.034, 9.663], [6.163, 10.724, 9.658], [3.038, 0.028, 9.678], [4.619, 8.124, 9.673], [4.697, 2.677, 9.685], [3.19, 5.379, 9.68], [1.592, 4.522, 10.16], [6.175, 7.2, 10.228], [0.049, 1.766, 10.252], [3.096, 1.809, 10.254], [1.506, 9.819, 10.28], [4.57, 9.898, 10.383], [3.114, 7.167, 10.361], [4.724, 4.471, 10.415], [2.75, 8.986, 12.505], [0.191, 0.433, 12.515], [5.19, 6.794, 12.538], [3.927, 2.613, 12.594], [1.404, 4.77, 12.584], [0.402, 8.776, 13.331], [4.127, 0.149, 13.352], [1.6, 2.319, 13.365], [2.868, 6.644, 13.406], [5.314, 4.46, 13.434], [1.828, 10.64, 14.331], [4.322, 8.481, 14.359], [0.566, 6.347, 14.372], [5.543, 2.025, 14.372], [3.023, 4.203, 14.372], [5.721, 10.329, 15.278], [1.986, 8.199, 15.283], [3.223, 1.722, 15.292], [4.463, 6.037, 15.313], [0.739, 3.872, 15.314], [0.926, 1.43, 16.306], [3.407, 10.045, 16.314], [2.16, 5.741, 16.327], [4.648, 3.581, 16.317], [5.896, 7.898, 16.319], [2.345, 3.286, 17.301], [4.829, 1.127, 17.317], [3.577, 7.618, 17.318], [6.063, 5.463, 17.302], [1.097, 9.754, 17.335], [3.774, 5.133, 18.278], [0.046, 2.96, 18.276], [5.002, 9.439, 18.317], [1.281, 7.296, 18.298], [2.52, 0.81, 18.309], [0.208, 0.551, 19.261], [2.698, 9.144, 19.292], [1.466, 4.843, 19.234], [3.946, 2.688, 19.236], [5.179, 7.001, 19.263], [1.616, 2.38, 20.288], [4.09, 0.264, 20.338], [2.902, 6.691, 20.312], [5.4, 4.503, 20.233], [0.352, 8.896, 20.354]]}}], "notes_on_the_results": {"notes": ["the search could add or remove atoms at the chemical potentials given, as if from a reservoir, and the interface energy includes what that gained; had the two crystals been their only source, with pure elements left over, the same cells would give 2.88 J/m², or less if those elements reacted in turn"]}, "run_times": ["structure search with the learned potential PET-MAD, 3 runs (178 to 232 atoms): 913 to 1,046 s each on 16 vCPUs (AMD EPYC).", "r²SCAN relaxation in our DFT code, 2 runs (207 to 232 atoms): 205 to 1,135 s each on 16 vCPUs (AMD EPYC, Intel Xeon).", "r²SCAN single point in our DFT code (232 atoms): 1,010 s on 16 vCPUs (AMD EPYC).", "r²SCAN single point in our DFT code (207 atoms): 174 s on 16 vCPUs (AMD EPYC)."]}